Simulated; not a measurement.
{"formula": "Ba2Ga6O11", "space_group": "Pnnm", "property": "point defect", "of": {"defect": "interstitial O"}, "method": {"name": "DD-RSH-CAM supercell at one k-point, with the atoms held where r²SCAN left them after a search in PBEsol, and corrected for its size", "program": "VASP 6.6.1, with our DFT code for the band gap and the permittivities, and pydefect 0.10.1 for the correction"}, "notes": ["Charges from 0 to −2 were calculated, in a supercell of 152 atoms whose images lie 10.2 Å apart. There, at one mean-value k-point, away from Γ, VASP relaxed nine defect structures with PBEsol, and then, with r²SCAN, the best at each charge that the defect held. A relaxation stops, often at its first step in the second functional, once it is predicted to gain under 4 meV more in the first or 8 meV in the second, and that gain is counted. One that runs out of steps may have up to 50 meV left. The size correction (after Kumagai and Oba) uses a static permittivity of 11.5 to 13.1 by axis.", "Only its likeliest places were calculated, so a lower one may have been missed. Only the nearest neighbours are listed, so longer bonds may be left out.", "In our tests on nine oxides of Zn, Cd or main-group metals, DD-RSH-CAM's gap was always wider than the measured one, by 0.7 eV on average. So this gap may be too wide, and levels may lie nearer one edge or both than is given.", "The remaining notes are on the crystal's structure and ground state.", "The gap in r²SCAN is typically 20 to 30% too narrow, by our tests."], "caution": "Some of these results are doubtful; see the notes after them.", "values": {"host_band_gap_eV": 6.27, "stable_charges": [0, -2], "further_charges_may_be_stable": true, "transition_levels": [{"charges": "0/-2", "above_valence_band_eV": 4.15, "below_conduction_band_eV": 2.12}]}, "structure": {"cell": {"a": 5.096, "b": 22.998, "c": 8.805}, "sites": [["Ba", "4g", 0.0335, 0.155, 0], ["Ba", "4g", 0.3936, 0.6402, 0], ["Ga", "2a", 0, 0, 0], ["Ga", "2c", 0, 0.5, 0], ["Ga", "4e", 0, 0, 0.3328], ["Ga", "8h", 0.0103, 0.4272, 0.3207], ["Ga", "8h", 0.1137, 0.2868, 0.2058], ["O", "4g", 0.0605, 0.2989, 0], ["O", "4g", 0.3275, 0.0546, 0], ["O", "4g", 0.3279, 0.456, 0], ["O", "8h", 0.0063, 0.6529, 0.3208], ["O", "8h", 0.0278, 0.7835, 0.2632], ["O", "8h", 0.1442, 0.951, 0.1633], ["O", "8h", 0.1777, 0.548, 0.1576]], "relaxed_in": "r²SCAN", "starting_structure": "a calculated one from the Materials Project"}, "ground_state": {"method": "r²SCAN", "program": "our DFT code", "energy_above_hull_meV_per_atom": 0, "magnetic_order": "none"}, "notes_on_the_results": {"notes": ["VASP then ran DD-RSH-CAM on three of the defect's structures and on the perfect cell, with the atoms held. Those are the states that were stable in r²SCAN or might become so, and the hybrid hasn't tested any other charge. The valence-band top is the perfect cell's highest level, moved by r²SCAN's step from its k-point to the true top, and the gap of 6.3 eV is DD-RSH-CAM's by our DFT code. DD-RSH-CAM's share of exact exchange falls from 100% at short range to 29% at long range, which is the inverse of the crystal's electronic permittivity, and is half way between at 0.3 Å.", "As the Fermi level rises through the gap, the defect's charge goes from 0 to −2. (0/−2) lies 4.15 eV above the valence-band top and 2.12 eV below the conduction-band bottom. It takes more than one electron at once (negative U), and there the charge −1 lies 0.23 eV higher. No positive state was found to be stable in the gap.", "Counting from the valence-band top, the study from r²SCAN's energies, in HSE06's gap of 4.5 eV, has (0/−2) at 2.61 eV. That puts (0/−2) 1.93 eV below HSE06's conduction-band bottom.", "At a charge of −2, it has 2 Ga at 1.95 Å and 2 Ba at 2.58 to 2.62 Å, and one O atom has moved 0.7 Å away from it. At a charge of 0, it has 1 O at 1.50 Å, and one O atom has moved 0.8 Å away from it.", "At a charge of 0, DD-RSH-CAM leaves a force of 1.7 eV/Å, net of any in the perfect cell, on an atom, so that state might gain up to some tenths of an eV by relaxing.", "No run was made at a positive charge, since the search stops where PBEsol shows no level of the defect's own for more holes, so such a state isn't ruled out."], "on_the_method": {"known_error": "This sort of defect wasn't checked systematically, but donors' levels deeper than 0.1 eV were 0.4 eV from measured ones on average, and anion vacancies' 0.2 eV."}}, "run_times": {"this_property": ["Our DFT code, r²SCAN DFPT permittivity and Born charges with their ground state (76 atoms, 15 k-points, further k-points of its own for the field's response): 1.9 min on 16 vCPUs (AMD EPYC).", "Our DFT code, RPA@r²SCAN dielectric matrix at one q-point with its ground state (76 atoms, 2 k-points, 4,305 empty bands, 100 eV screening cutoff): 18 min on 16 vCPUs (Intel Xeon).", "Our DFT code, DD-RSH-CAM single point (76 atoms, 6 k-points): 14 min on 32 vCPUs (Intel Xeon).", "Our DFT code, DD-RSH-CAM's screened stand-in single point with band energies (76 atoms, 6 k-points, bands at 1 k-point): 8.8 min on 32 vCPUs (Intel Xeon).", "Our DFT code, r²SCAN single point (76 atoms, 15 k-points): 15 s on 16 vCPUs (AMD EPYC).", "Our DFT code, HSE06 single point with band energies (76 atoms, 6 k-points, bands at 1 k-point): 6.0 min on 32 vCPUs (Intel Xeon).", "Our DFT code, r²SCAN single point with band energies (76 atoms, 24 k-points, bands at 4 k-points): 31 s on 16 vCPUs (AMD EPYC).", "Our DFT code, r²SCAN DFPT Γ-point phonons, permittivity and Born charges with their ground state (76 atoms, 15 k-points, further k-points of its own for the field's response): 10 min on 16 vCPUs (AMD EPYC).", "pydefect, finite-size charge corrections, 8 runs: 2 to 4 s each on 4 vCPUs, summing to 23 s.", "Its runs, timed or not, include those on the perfect crystal, and the semilocal search for the defect's structures."]}}